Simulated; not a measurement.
{"formula": "SrCaZr2O6", "space_group": "Cmmm", "property": "elastic stiffness", "method": {"name": "r²SCAN, from the stresses under strains of about 1% with the atoms relaxed, at 0 K", "program": "dft", "known_error": "In our tests of r²SCAN on semiconductors and insulators without moments, the bulk modulus was typically 6% from the measured one (167 crystals), and the shear modulus 4%, mostly too high (57)."}, "notes": ["The constants are the independent ones, in Voigt's notation, with x along a and y in the plane of a and b.", "The first three moduli are a polycrystal's, as Hill's means of Reuss's and Voigt's bounds, and they give the sound speeds and the Debye temperature. The hydrostatic bulk modulus is a single crystal's, in the limit of zero pressure. The minimum conductivity is Cahill's estimate of what vibrations alone would carry in the same solid fully disordered, at high temperature, and isn't the crystal's.", "An elastically stable crystal can still have unstable vibrations.", "The remaining notes are on the crystal's structure and ground state.", "The gap in r²SCAN is typically 20 to 30% too narrow, by our tests."], "values": {"bulk_modulus_GPa": 159, "shear_modulus_GPa": 96.9, "young_modulus_GPa": 242, "poisson_ratio": 0.25, "elastically_stable": true, "elastic_constants_GPa": {"C11": 291, "C12": 60.4, "C13": 93.4, "C22": 277, "C23": 98.9, "C33": 380, "C44": 99.6, "C55": 87.3, "C66": 73.9}, "density_g_per_cm3": 4.96, "hydrostatic_bulk_modulus_GPa": 156, "bulk_modulus_bounds_GPa": [156, 162], "shear_modulus_bounds_GPa": [95.1, 98.6], "universal_anisotropy_index": 0.22, "bulk_over_shear_modulus": 1.64, "young_moduli_along_x_y_z_GPa": [263, 247, 326], "linear_compressibilities_along_x_y_z_per_TPa": [2.46, 2.59, 1.35], "longitudinal_sound_speed_km_per_s": 7.62, "transverse_sound_speed_km_per_s": 4.42, "mean_sound_speed_km_per_s": 4.9, "debye_temperature_K": 612, "minimum_lattice_thermal_conductivity_W_per_m_K": 1.6}, "structure": {"cell": {"a": 8.048, "b": 8.118, "c": 4.16}, "sites": [["Sr", "2a", 0, 0, 0], ["Ca", "2b", 0.5, 0, 0], ["Zr", "4f", 0.25, 0.25, 0.5], ["O", "4e", 0.25, 0.25, 0], ["O", "4h", 0.3187, 0, 0.5], ["O", "4j", 0, 0.1853, 0.5]], "relaxed_in": "r²SCAN", "starting_structure": "a calculated one from the Alexandria database"}, "ground_state": {"method": "r²SCAN", "program": "dft", "energy_above_hull_meV_per_atom": 56, "magnetic_order": "none"}, "run_times": {"this_property": ["r²SCAN relaxation in a fixed cell for the elastic constants, 6 runs (10 atoms, 128 k-points, 3 steps): 5 to 13 s each on 16 vCPUs, summing to 47 s.", "r²SCAN relaxation in a fixed cell for the elastic constants (10 atoms, 128 k-points, 2 steps): 10 s on 4 vCPUs (Intel Xeon).", "Together these used 13 vCPU-minutes."]}}